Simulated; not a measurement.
{"formula": "PaBrCl3", "space_group": "C2/m", "property": "altermagnetism and spin splitting", "method": {"name": "r²SCAN+rVV10", "program": "dft", "known_error": "Its classing of a given order agreed with a second analysis for all 137 antiferromagnets in our tests, so it is as sure as the calculated order and structure."}, "notes": ["The values leave out spin–orbit coupling.", "The remaining notes are on the crystal's structure and ground state.", "Few compounds of Pa have been made, so a missing competing phase is likelier than usual.", "A partly filled 5f shell has several states in r²SCAN, and a calculation can end in one that is up to 0.1 eV per atom above the lowest, with another gap and another ranking of the magnetic orders. An order of the 5f electrons can distort a crystal far more here than it really does: in our tests it strained a cubic one by 3.5%.", "The moments on protactinium are the spins alone, without the orbital moment, which opposes the spin and is usually as large or larger. The real moments on protactinium, and their order, may be quite different, or they may vanish.", "r²SCAN puts the filled 5f levels of protactinium too high and the empty ones too low, so the real gap may be much wider than r²SCAN's, as it was by 1.5 to 2 eV in our tests of three dioxides.", "With spin–orbit coupling a gap in r²SCAN+rVV10 is usually too narrow, so it needn't be nearer the real one than the gap without.", "r²SCAN+rVV10 can choose the wrong magnetic order, or give one to a crystal that really has none."], "structure": {"cell": {"a": 11.463, "b": 8.371, "c": 8.618, "beta": 138.49}, "sites": [["Pa", "4i", 0.1257, 0, 0.3695], ["Br", "4i", 0.2145, 0, 0.7757], ["Cl", "4i", 0.1954, 0, 0.1328], ["Cl", "8j", 0.0532, 0.312, 0.3184]], "relaxed_in": "r²SCAN+rVV10", "starting_structure": "a calculated one from the Open Quantum Materials Database"}, "values": {"is_altermagnet": false, "largest_spin_moment_within_a_sphere_μB": 0.92}, "ground_state": {"method": "r²SCAN+rVV10", "program": "dft", "energy_above_hull_meV_per_atom": 4, "magnetic_order": "antiferromagnetic"}, "notes_on_the_results": {"notes": ["In the calculated order, spins are opposed in all of the Pa–Pa pairs at 4.59 Å and in all at 4.62 Å. The real crystal's pattern can be another.", "It isn't an altermagnet, since an inversion takes one spin's atoms to the other's, which makes the two spins' bands the same at every k-point. None of the orders that were searched is one."]}}